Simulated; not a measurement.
{"formula": "SnPO3F", "space_group": "P2_1/c", "property": "large polarons", "method": {"name": "r²SCAN+rVV10, by Fröhlich's model and Feynman's solution of it, from the band masses, the Born charges and the vibrations at Γ, with the response to a field in r²SCAN", "program": "dft", "known_error": "In our tests on six simple semiconductors and halides, the electrons' coupling lay within 20% of the value that follows from measurements in five (listed by Devreese, arXiv:cond-mat/0004497) and was half of it in CuCl (whose measured phonon we took from memory), and holes, edges of d or f bands and compounds of Pb, Bi or Po weren't tested."}, "notes": ["Spin–orbit coupling is left out. Where an edge is made of the levels of Sn, other than s levels, it can change that carrier's mass severalfold, and the other values change with the mass.", "Masses are in electron masses, at the polar phonons' energy from each band edge, and α is the Fröhlich coupling. The model leaves out short-range forces, which can trap a carrier whatever its α.", "Here k is in the reciprocal vectors of the cell that is given.", "The remaining notes are on the crystal's structure and ground state.", "The gap in r²SCAN+rVV10 is typically 20 to 30% too narrow, by our tests."], "structure": {"cell": {"a": 4.623, "b": 12.443, "c": 6.099, "beta": 98.1}, "sites": [["Sn", "4e", 0.0289, 0.1249, 0.2655], ["P", "4e", 0.4029, 0.6483, 0.8419], ["O", "4e", 0.2132, 0.7302, 0.7071], ["O", "4e", 0.2401, 0.5752, 0.9829], ["O", "4e", 0.3138, 0.1948, 0.5387], ["F", "4e", 0.4998, 0.5718, 0.6614]], "relaxed_in": "r²SCAN+rVV10", "starting_structure": "a calculated one from the Materials Project"}, "values": {"electron_frohlich_coupling": 3.17, "electron_polaron_binding_meV": 145, "electron_polaron_mass_m_e": 1.3, "hole_frohlich_coupling": 4.81, "hole_polaron_binding_meV": 229, "hole_polaron_mass_m_e": 6.0, "mean_longitudinal_polar_phonon_meV": 44}, "ground_state": {"method": "r²SCAN+rVV10", "program": "dft", "energy_above_hull_meV_per_atom": 0, "magnetic_order": "none"}, "notes_on_the_results": {"notes": ["ε∞ is 3.11 and ε₀ is 8.40, and 1/ε∞ − 1/ε₀, as a mean over directions, is 0.202. The longitudinal polar modes that screen most lie between 18 and 147 meV. One mean stands for them only roughly.", "Electrons, at the zone-boundary point k = (0.5, 0, 0): the conductivity mass is 0.66, and α uses ⟨√m⟩² = 0.66. Summed over the polar modes, α is 3.17, and with a mean phonon of 44 meV the length √(ħ/2mω) is 11.5 Å. The polaron is bound by 145 meV, and its mass is 1.3.", "Holes, at the zone-boundary point k = (0.5, 0, 0): the conductivity mass is 1.5, and α uses ⟨√m⟩² = 1.5. Summed over the polar modes, α is 4.81, and with a mean phonon of 44 meV the length √(ħ/2mω) is 7.5 Å. The polaron is bound by 229 meV, and its mass is 6.0. With the band's anisotropy, the coupling adds to the polaron's mass, to first order, as α = 5.37 would in a round band. By direction and band, the masses run from about 1.0 to 4.0 or more, so one mass stands for them only roughly.", "Each band within 0.12 eV of an edge is calculated out to 0.4 Å⁻¹ from it, and interpolated smoothly between the calculated directions. The conductivity mass is from the carriers' mean squared speed in those bands, by Boltzmann's weights. Their kT is set to two fifths of the phonons' energy, so that a parabolic band's current would be carried at that energy.", "For the coupling and the range of masses, a band is taken as a parabola in each direction, which understates α and the polaron's mass where it flattens further out. Where it doesn't reach the phonons' energy, the parabola is fitted where it comes nearest to that, and is rough. In the coupling, a split-off band counts by its Boltzmann factor at 300 K, or is left out if it's over 0.04 eV away and flat in some direction. A polaron's mass is the conductivity mass times the factor that Feynman's whole solution gives for the ellipsoid that best fits its band."]}, "run_times": {"this_property": ["r²SCAN+rVV10 finite-difference Γ-point phonons with their ground state (24 atoms, 24 k-points): 2.0 min on 16 vCPUs (AMD EPYC).", "r²SCAN DFPT permittivity and Born charges with their ground state (24 atoms, 24 k-points, further k-points of its own for the field's response): 15 s on 16 vCPUs (AMD EPYC).", "r²SCAN+rVV10 single point with band energies, 3 runs (24 atoms, 24 k-points): from 5 s (bands at 10 k-points) to 11 s (bands at 105 k-points) on 16 vCPUs (AMD EPYC), summing to 23 s.", "r²SCAN+rVV10 single point with band energies, 4 runs (24 atoms, 24 k-points): from 10 s (bands at 6 k-points) to 23 s (bands at 10 k-points) on 4 vCPUs, summing to 66 s.", "Together these used 47 vCPU-minutes."]}}